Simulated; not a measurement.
{"formula": "CaSiN2", "space_group": "Pbca", "property": "relaxed structure and ground state", "method": {"name": "optB86b-vdW", "program": "VASP 6.6.1", "in_general": "The crystal is relaxed with density functional theory in VASP, a plane-wave PAW code, using optB86b-vdW, a nonlocal van der Waals functional, with spin. DFT starts from a learned potential's guess (PET-MAD or PET-OMat) where that lies near the starting structure, and from the starting structure too where the guess goes far. A few collinear magnetic orders are tried wherever a moment survives, and the relaxation keeps the starting symmetry unless such an order lowers it. All this is at 0 K, for perfectly ordered crystals, without zero-point energy, spin–orbit coupling or a Hubbard U. VASP gives the energies, forces and stresses, and our own optimiser moves the atoms and the cell, with the stress corrected for the finite cutoff."}, "structure": {"cell": {"a": 5.112, "b": 10.18, "c": 14.86}, "sites": [["Ca", "8c", 0.1526, 0.2257, 0.1874], ["Ca", "8c", 0.2409, 0.5094, 0.5651], ["Si", "8c", 0.1821, 0.2298, 0.4372], ["Si", "8c", 0.227, 0.5167, 0.8119], ["N", "8c", 0.0981, 0.5236, 0.2146], ["N", "8c", 0.1528, 0.7228, 0.0361], ["N", "8c", 0.1944, 0.5717, 0.4098], ["N", "8c", 0.2208, 0.1817, 0.837]], "relaxed_in": "optB86b-vdW", "starting_structure": "a measured one from the Crystallography Open Database", "before_relaxation": {"space_group": "Pbca", "cell": {"a": 5.123, "b": 10.207, "c": 14.823}, "sites": [["Ca", "8c", 0.1538, 0.2259, 0.1876], ["Ca", "8c", 0.2414, 0.5097, 0.565], ["Si", "8c", 0.1828, 0.23, 0.4372], ["Si", "8c", 0.2265, 0.5166, 0.8121], ["N", "8c", 0.0949, 0.5226, 0.2155], ["N", "8c", 0.1495, 0.7239, 0.0354], ["N", "8c", 0.1972, 0.5732, 0.409], ["N", "8c", 0.2238, 0.1798, 0.8382]]}}, "values": {"volume_Å3_per_atom": 12.08, "density_g_per_cm3": 3.3, "formation_energy_eV_per_atom": -1.403, "band_gap_eV": 3.56, "least_direct_gap_eV": 3.56, "magnetic_order": "none"}, "measured": ["Measured at 150 K: a = 5.123 Å, b = 10.207 Å and c = 14.823 Å (Gál et al., Inorganic Chemistry, 2004; COD 4311197). The relaxed volume is 0.2% smaller. In the measured cell, the relaxed fractional coordinates put every atom within 0.03 Å of its measured place."], "notes_on_the_results": {"notes": ["Relaxed CaSiN₂: space group Pbca, 64 atoms in the primitive cell, 12.08 Å³ per atom, 3.30 g/cm³", "Neighbours: Ca1 has 8 N (4 at 2.43 to 2.46 and 4 at 2.77 to 3.08 Å), 2 Si at 3.04 and 3.11 Å and 1 Ca at 3.04 Å. Ca2 has 6 N (4 at 2.39 to 2.46 and 2 at 2.80 to 3.03 Å), 1 Si at 2.97 Å and 1 Ca at 3.04 Å [2 more N at 3.28 to 3.38 Å]. Si1 and Si2 have 4 N at 1.74 to 1.78 Å [SiN₄ tetrahedron, angles 103 to 121°]. N1 and N3 have 2 Si at 1.75 to 1.78 Å (125 to 128° apart) and 4 Ca (2 at 2.39 to 2.45 and 2 at 2.77 to 3.07 Å). N2 and N4 have 2 Si at 1.74 to 1.76 Å (130 to 134° apart) and 3 Ca (2 at 2.43 to 2.46 and 1 at 2.80 to 3.08 Å). The shortest Si–Si distance is 3.13 Å.", "Formation energy: −1.403 eV per atom, from fcc Ca (space group Fm-3m), Si (space group Fd-3m) and N₂ molecules.", "Magnetism: no moments survive from a start with parallel spins.", "Band gap (optB86b-vdW): 3.56 eV, direct, at Γ."]}, "run_times": {"this_calculation": ["The learned potential PET-MAD, first guess at the structure, which DFT may not use (64 atoms): 13 s on 4 vCPUs (Intel Xeon).", "VASP, optB86b-vdW single point, 2 runs (64 atoms): 5.6 min (6 k-points, spin-polarised, light settings) and 8.4 min (30 k-points) on 32 vCPUs.", "The learned potential PET-OMat, finite-difference Hessian to precondition DFT's relaxation (64 atoms): 14 s on 4 vCPUs (AMD EPYC).", "VASP, optB86b-vdW relaxation (64 atoms, 6 k-points, 3 steps): 8.4 min on 32 vCPUs (AMD EPYC).", "VASP, optB86b-vdW single point with band energies (64 atoms, 16 k-points, bands at 40 k-points): 25 min on 32 vCPUs (AMD EPYC).", "Together these used 25 vCPU-hours."]}}